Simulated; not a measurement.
{"property": "capture of carriers at a defect's level", "host": "monoclinic HfO₂", "formula": "HfO2", "space_group": "P2_1/c", "defect": "Ni on a site of Hf", "symbol": "Ni_Hf", "level": "(-2/-3)", "series": ["Capture at the levels of Ni_Hf in monoclinic HfO₂", "Capture at the (-2/-3) level of Ni_Hf in monoclinic HfO₂, alone and with a neighbouring defect", "Capture at the (-2/-3) level of defects on a site of Hf in monoclinic HfO₂", "Capture at the (-2/-3) level of Ni on a cation's site, in several hosts"], "method": "Every value is calculated by DFT, and not measured, in our plane-wave PAW DFT code. Each is under its method's name: the screened hybrid HSE06; DD-r²SCAN, which is r²SCAN with a share of 1/ε∞ = 0.22 of unscreened exact exchange; the middle-range hybrid HISS; or plain r²SCAN, whose gap is too narrow. The cell has 144 sites, on r²SCAN's lattice, with one mean-value k-point and smooth cutoffs centred on 510 eV (HSE06 and HISS) and 540 eV (DD-r²SCAN and r²SCAN). Each charge's start came from a search of many sites, shapes and spins in r²SCAN and HSE06. HSE06 relaxed those starts. To find two states that a downhill path joins, one charge's structure is then given the other charge and relaxed. Each method relaxed both states at those spins, and followed each along the line through the minima, with closed shells kept unpolarised. Lower electronic states were searched for at both minima's structures, and not at the other points. The points take a looser SCF tolerance than the default, which moved a test's energy by under 0.2 meV. Where the carrier leaves its orbital on the defect, the difference of the two curves is extended as a straight line. Levels have Kumagai and Oba's correction (Phys. Rev. B 89, 195205), and count from that method's own band edges. The ions beyond the cell are added, as a second vibration that a point charge displaces, to the relaxation energies, Huang–Rhys factors, light, barriers and cross-sections. Cross-sections follow Alkauskas, Yan and Van de Walle (Phys. Rev. B 90, 075202), on each method's anharmonic curves. All take HSE06's electron–phonon coupling with the bands within 26 meV of the edge, uncorrected for the cell's charge, and a point charge's Sommerfeld factor at HSE06's harmonic mean mass. That analysis is by our own code. There is no spin–orbit coupling, dispersion term, vibrational entropy or narrowing of the gap by vibrations.", "lab_check": {"result": "This kind missed most of the marks that were set before it was compared with measurements. Only its levels passed. The figures are HSE06's, mostly for Si, Ge and GaN, and no gate oxide or silicon nitride was checked.", "levels": "Passed in HSE06 and DD-r²SCAN, and missed in the other two. 55 of 57 were found, and missed by 0.13 eV on average (10% of the gap), and by up to 0.67. DD-r²SCAN's missed by 0.13, HISS's by 0.18 and r²SCAN's by 0.28. Differences within a host missed by 0.14 eV, which is 90% of their mean size, though those over 0.2 eV had the right sign in 93% of pairs. The only three in oxides (Ga₂O₃ and ZnO) were all about 0.4 eV too shallow (34 to 71% of their depth). HSE06's gaps of GaN and AlN are 8% too narrow, and the other hybrids' 5 to 16% too wide. Oxides' gaps may be further off.", "relaxation_energies": "Missed. 20 were too large by 0.17 eV on average (53% of the measured mean), as an offset and not a factor, and the other hybrids' were larger still. In GaN about 0.07 eV of that comes from how the measured ones are defined. Changes within a host were good to 28%, and those over 0.1 eV had the right sign in 96% of pairs. Ten phonon energies were 37% too low, largely as they leave out the ions beyond the cell.", "light": "Missed. All 16 energies were too low, by 0.45 eV on average (17%; DD-r²SCAN's missed by 12% and HISS's by 11%) and by up to 1.3 in ZnO, though changes over 0.2 eV within a host all had the right sign. Ten widths in GaN were within 11% on average, but their order was unreliable.", "cross_sections": "Missed badly. 30 of 44 got a value. The 16 that release under three times their relaxation energy were off by a median factor of 10, and by up to 10⁵. The other 14 were off by a median factor of about 6,000, and by up to 10¹⁰ or more, nearly all too low, as were all 7 at attractive centres.", "barriers": "Missed. The cross-sections' own had a value for only 11, which missed by 0.02 eV on average, or as much as their size. Of the 16 classical barriers on the curves, 8 were under 0.1 eV, and the rest were 0.12 to 2.3 eV. So a high barrier or a small cross-section here doesn't show that the real capture is slow."}, "known_error": "A random sample, of 69 levels of 25 defects, was repeated in HSE06 in a cell about twice as large, at one k-point. In gaps over 2 eV the levels moved by 0.3% of the gap on average, the relaxation energies by 1.5% of their mean and the barriers by 5% of theirs. In narrower gaps those were 1.3%, 7% and 27%, the last mostly in a few cases. Cross-sections typically moved under twofold, but at worst by over 10⁵ (in Ge). By the later, fuller set of those repeats, about one in nine distances between the minima, and one in seven Huang–Rhys factors, moved by 10% or more. Searching 26 crossings in all coordinates changed their barriers by about 20% of their mean, and lowered 5 by over 0.1 eV. In a small cell, VASP's HSE06 repeated 172 sums of the two relaxation energies to 0.3% of their mean in the wider gaps, and to 0.5% in the narrower. In one more it ended in another electronic state, and was 55% higher. A barrier that rests on an extended curve is rough. Searching 47 defects again, with three times the random moves, found a state that was over 0.1 eV lower at 5 of their 154 stable charges (3%), all in oxides.", "definitions": "Q is the mass-weighted distance along the straight line from the higher charge's minimum (x = 0) to the lower's (x = 1). A charge's relaxation energy is its energy at the other's structure above its own minimum. Its phonon energy is from the cell's curvature along Q about that minimum, and its Huang–Rhys factor counts the phonons in its relaxation. A barrier on the curves is the least classical energy at which the two states meet, with the carrier at its band's edge. Tunnelling or a crossing off the line can make a real activation energy far lower, and a repulsive centre's field adds to it. Marcus's is (released − λ)²/4λ, for the mean relaxation energy λ, where the two are within twofold. A capture is inverted if it releases more than the final charge's relaxation energy. Light's energies are vertical ones, between the level and that band's edge. They're given where they lie in the gap and both charges keep the carrier on the defect, and don't show that it glows. A width is at half height, for a Gaussian. It takes one vibration along the line for all those in the cell, and so is narrower than they would give wherever soft and stiff ones both take part. A cross-section is for direct capture by many phonons alone, into one final structure, and is the coefficient over √(3kT/m), with the density-of-states mass. It leaves out capture through excited or hydrogen-like states, other vibrations, Auger capture and light, so a real one can be far larger. The carrier is taken to be in its band, though many oxides trap holes by themselves. A host's atom between the sites, with an empty site beside it, has sometimes just swung aside by about 1 Å, with its bonds whole. A small v is a vacancy.", "notes_with_values_in_HSE06_unless_they_name_another_method": ["In this host HSE06 traps a hole with no defect, about 0.11 eV from its band's edge. So a defect binds one only by as much as its level is deeper than that.", "Some of these results are doubtful; see the notes after them."], "band_gap_eV": {"HSE06": 5.72, "DD-r²SCAN": 6.58, "HISS": 6.58, "r²SCAN": 4.59}, "level_above_valence_band_eV": {"HSE06": 5.38, "DD-r²SCAN": 6.24, "HISS": 6.07, "r²SCAN": 4.48}, "distance_between_the_minima_u½Å": {"HSE06": 7.68, "DD-r²SCAN": 7.55, "HISS": 7.35, "r²SCAN": 7.95}, "longest_move_of_an_atom_Å": {"HSE06": 0.91, "DD-r²SCAN": 0.89, "HISS": 0.86, "r²SCAN": 0.94}, "part_of_each_relaxation_energy_from_ions_beyond_the_cell_eV": 0.28, "states": [{"charge": -2, "net_spin_μB": 2, "structure_in_HSE06": "One Ni lies on a 7-fold site of Hf, with 6 O at 1.97 to 2.29 Å.", "relaxation_energy_eV": {"HSE06": 1.61, "DD-r²SCAN": 1.65, "HISS": 1.62, "r²SCAN": 1.62}, "phonon_energy_meV": {"HSE06": 24, "DD-r²SCAN": 25, "HISS": 25, "r²SCAN": 24}, "Huang_Rhys_factor": {"HSE06": 58.0, "DD-r²SCAN": 59.0, "HISS": 58.0, "r²SCAN": 59.0}}, {"charge": -3, "net_spin_μB": 1, "structure_in_HSE06": "One Ni lies 0.78 Å from a 7-fold site of Hf, with 4 O at 1.95 to 2.19 Å.", "relaxation_is_a_rough_one_from_an_extended_curve_in": "HSE06, DD-r²SCAN and r²SCAN", "relaxation_energy_eV": {"HSE06": 1.51, "DD-r²SCAN": 1.53, "HISS": 1.49, "r²SCAN": 1.5}, "phonon_energy_meV": {"HSE06": 18, "DD-r²SCAN": 18, "HISS": 18, "r²SCAN": 18}, "Huang_Rhys_factor": {"HSE06": 72.0, "DD-r²SCAN": 72.0, "HISS": 70.0, "r²SCAN": 71.0}}], "electron_capture": {"reaction": "Ni_Hf(-2) + e⁻ → Ni_Hf(-3)", "centre": "repulsive", "energy_released_eV": {"HSE06": 0.34, "DD-r²SCAN": 0.34, "HISS": 0.51, "r²SCAN": 0.11}, "barrier_rests_on_an_extended_curve_in": "r²SCAN", "Marcus's_barrier_eV": {"HSE06": 0.24, "DD-r²SCAN": 0.25, "HISS": 0.18, "r²SCAN": 0.34}, "absorbed_light_that_frees_the_carrier_eV": {"HSE06": 1.95, "DD-r²SCAN": 2.0, "HISS": 2.13, "r²SCAN": 1.73}, "no_cross_section": "No usable electron–phonon coupling was obtained."}, "hole_capture": {"reaction": "Ni_Hf(-3) + h⁺ → Ni_Hf(-2)", "centre": "attractive", "energy_released_eV": {"HSE06": 5.38, "DD-r²SCAN": 6.24, "HISS": 6.07, "r²SCAN": 4.48}, "barrier_rests_on_an_extended_curve_in": "HSE06, DD-r²SCAN and HISS", "barrier_on_the_curves_eV": {"HSE06": "over 2.5", "DD-r²SCAN": "over 2.5", "HISS": "over 2.5", "r²SCAN": "not found, as too few points count"}, "Marcus's_barrier_eV": {"HSE06": 2.34, "DD-r²SCAN": "over 2.5", "HISS": "over 2.5", "r²SCAN": 1.37}, "emitted_light_eV": {"HSE06": 3.77, "DD-r²SCAN": 4.58, "HISS": 4.44, "r²SCAN": 2.86}, "no_cross_section": "No usable electron–phonon coupling was obtained."}, "agreement_between_methods": {"the_level_lies": {"in the gap's upper half": "HSE06, DD-r²SCAN, HISS and r²SCAN"}, "the_lower_barrier_on_the_curves_is": {"the electron's": "HSE06, DD-r²SCAN and HISS"}, "the_electron's_capture_is": {"not inverted": "HSE06, DD-r²SCAN, HISS and r²SCAN"}, "the_hole's_capture_is": {"inverted": "HSE06, DD-r²SCAN, HISS and r²SCAN"}, "range_of_λ_among_the_hybrids_as_percent_of_its_mean": 2}, "atoms_in_HSE06": {"orbital_that_takes_the_carrier": "By Löwdin's projections at x = 0.5 and one k-point, which can make like atoms differ, it has 89% on Ni1 (mostly d), and 0% on the half of the atoms that is furthest from the defect.", "bonds_and_near_distances_that_change_most_Å_from_-2_to_-3": ["O2–Ni1 2.042 → 2.966", "O6–Ni1 2.292 → 3.087", "O4–Ni1 2.194 → 2.978", "O7–Ni1 2.711 → 2.188", "O5–Ni1 2.279 → 1.984", "O3–Ni1 2.088 → 1.949"], "columns": "atom | place at x = 0, in Å from the defect's middle | move to x = 1, in Å | moments at x = 0 and 1, in μB | Bader charges likewise", "nearest_atoms": ["Ni1 | 0.00 0.00 0.00 | 0.18 -0.01 -0.89 | 1.74 0.95 | 1.38 0.78", "O1 | 1.68 1.02 0.13 | 0.03 -0.06 -0.07 | 0.05 0.02 | -1.32 -1.32", "O2 | 0.65 -0.75 1.78 | -0.05 0.01 0.17 | 0.05 0.00 | -1.32 -1.30", "O3 | 1.02 -1.59 -0.90 | 0.04 -0.17 0.04 | 0.04 0.01 | -1.33 -1.31", "O4 | -1.22 1.50 1.04 | -0.13 0.10 0.06 | 0.03 0.00 | -1.38 -1.35", "O5 | -0.79 1.37 -1.64 | -0.05 0.12 -0.04 | 0.02 0.01 | -1.38 -1.37", "O6 | -1.74 -1.23 0.84 | -0.15 -0.11 0.13 | 0.03 0.00 | -1.39 -1.37", "O7 | -1.39 -1.25 -1.96 | 0.03 0.05 0.08 | 0.00 0.03 | -1.38 -1.39"]}, "curves_in_HSE06": {"columns": "x | Q in u½Å | the cell's energy in eV above its own minimum, of Ni_Hf(-2) | of Ni_Hf(-3). Brackets mark a point that the curve leaves out, as one charge's electrons are changing their state there or before it, and a dash one that wasn't obtained.", "points": ["-0.59 | -4.52 | 2.621 | (3.457)", "-0.46 | -3.52 | 1.432 | (2.277)", "-0.33 | -2.51 | 0.636 | (1.489)", "-0.21 | -1.63 | 0.237 | (1.097)", "0.00 | 0.00 | 0.000 | (0.865)", "0.12 | 0.96 | 0.053 | (0.886)", "0.25 | 1.92 | 0.178 | 0.783", "0.38 | 2.88 | 0.335 | 0.611", "0.50 | 3.84 | 0.502 | 0.434", "0.62 | 4.80 | 0.676 | 0.267", "0.75 | 5.76 | 0.865 | 0.129", "0.88 | 6.72 | 1.082 | 0.034", "1.00 | 7.68 | (1.326) | 0.000", "1.26 | 9.66 | (1.932) | 0.165", "1.49 | 11.42 | (2.726) | 0.606", "1.73 | 13.33 | (3.858) | 1.379", "2.02 | 15.53 | – | 2.551"]}, "host_crystal": {"primitive_cell_Å": ["5.1136 0.0000 -0.0068", "0.0000 5.1816 0.0000", "-0.8647 0.0000 5.2237"], "supercell_matrix": [[-1, 2, -1], [1, 2, 1], [2, -1, -1]], "nearest_image_Å": 12.4, "means_over_directions_in_r²SCAN": {"optical_permittivity": 4.55, "static_permittivity": 17.6, "mean_longitudinal_optical_phonon_meV": 83}, "masses_of_one_band_and_valley_in_HSE06": {"electron": {"density_of_states": 1.6, "harmonic_mean": 1.3}, "hole": {"density_of_states": 3.1, "harmonic_mean": 2.7}}}, "notes_on_the_results": {"notes_with_values_in_HSE06_unless_they_name_another_method": ["At the other charge's structure Ni_Hf(-3) has a lower electronic state than the one whose values are given: by 0.13 eV in HISS (net spin 1 μB).", "In HSE06, DD-r²SCAN, HISS and r²SCAN the carrier changes its orbital on the defect between the minima. The curves keep to one orbital, so barriers beyond that change are less sure.", "In HSE06, DD-r²SCAN, HISS and r²SCAN an atom moves by over 0.6 Å, so one straight vibration describes the change only roughly."]}, "run_times": ["HSE06 relaxation and search for lower electronic states in our DFT code, 3 runs (144 atoms): 30 to 56 s each on one H200.", "HSE06 in our DFT code: both charges' relaxations, the points of both curves, and the searches for lower electronic states (144 atoms): 450 s on one H200.", "HSE06 relaxation of the perfect supercell, and band edges in the primitive cell, in our DFT code (144 atoms): 19 s on one H200.", "HSE06 electron–phonon couplings with the band edges in our DFT code (144 atoms): 125 s on one H200.", "DD-r²SCAN in our DFT code: both charges' relaxations, the points of both curves, and the searches for lower electronic states (144 atoms): 533 s on one H200.", "DD-r²SCAN relaxation of the perfect supercell, and band edges in the primitive cell, in our DFT code (144 atoms): 17 s on one H200.", "HISS in our DFT code: both charges' relaxations, the points of both curves, and the searches for lower electronic states (144 atoms): 515 s on one H200.", "HISS relaxation of the perfect supercell, and band edges in the primitive cell, in our DFT code (144 atoms): 49 s on one H200.", "r²SCAN in our DFT code: both charges' relaxations, the points of both curves, and the searches for lower electronic states (144 atoms): 1,730 s on 32 vCPUs (Intel Xeon).", "r²SCAN relaxation of the perfect supercell, and band edges in the primitive cell, in our DFT code (144 atoms): 20 s on 32 vCPUs (AMD EPYC)."]}